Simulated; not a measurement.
{"step": "SiHI2* → SiI2* + H*", "face": "Mo(111)", "about": "Part of a network of reactions for the thermal atomic layer deposition of Mo on itself. The slab was cut from the crystal at rev-vdW-DF2's lattice (a = 3.149 Å), and is 9.7 Å thick, with its lowest 50% of atoms held. In rev-vdW-DF2 its surface energy is 8% above that of the lowest face that was tried, (110). In rev-vdW-DF2's tests of this slab with Cl, CO and an adatom, a finer k-mesh than the energies' moved an energy of adsorption by up to 0.03 eV (1.5%), a wider cell (where the site was the same) by 0.010 eV (0.6%), and more held layers by 0.06 eV (3.7%), where the percentages are of those energies' mean size.", "method": "Plane-wave PAW DFT in our DFT code. rev-vdW-DF2 made the structures and vibrations, from starts that learned potentials proposed, and r²SCAN+rVV10, optB88-vdW and RPBE are single points on those structures. optB88-vdW is close kin to rev-vdW-DF2, so their agreement shows little, and RPBE has no dispersion, so it binds large fragments too weakly. A star marks what is adsorbed. Each fragment is alone in its cell on a clean face, where a film that grows is crowded and rough. Energies are electronic, with no zero-point energy unless they say so. The slab is Mo84, with its lowest 42 atoms held, in a cell of 1.20 nm² by 25 Å, with a dipole correction. Its k-mesh is 2×2 shifted for structures and 3×3 shifted for energies, which are extrapolated from a Gaussian smearing of 0.2 eV. Each energy had a search for lower electronic states. rev-vdW-DF2's also tested for a magnet, and the other methods have spin only where it found one. Wavenumbers are with the slab held still, so by the reduced mass the stretch of a bond to one of its atoms is too low, by up to about half where that atom is much the lighter. Reactants and products are each at their lowest found, and apart, from runs that aren't among those timed here. Atoms count as bonded within 1.22 times the sum of their covalent radii plus 0.1 Å, and hollows of different stacking aren't told apart.", "search": "The learned potential PET-MAD began 36 scans and 80 guesses with the bonds half made, and refined the lowest. Another learned potential climbed from 32 copies of the lowest tops. DFT tried 2 of the lowest paths, and a lower one may exist. Moves between sites and conformers are taken to be faster than the step. One calculator jumped between all these structures, which is the likely cause of any warning on its trajectory's energy.", "known_errors": ["Against 15 barriers of small molecules on Ru, Rh, Ir and NiAl, derived from measurements (three are those of functionals that match molecular beams, one of them RPBE), the mean absolute error was 0.41 eV (46% of the mean size) in rev-vdW-DF2, 0.50 (55%) in r²SCAN+rVV10, 0.35 (39%) in optB88-vdW and 0.16 (18%) in RPBE. On average rev-vdW-DF2 put the 7 from the gas 0.56 eV (77%) too low, the 5 splittings on the surface 0.29 eV (31%) too low and the 3 recombinations 0.28 eV (22%) too high. In rev-vdW-DF2, 29 differences between them of over 0.2 eV (0.87 on average) were 58% off, and 86% had the right sign. So rev-vdW-DF2 missed our pass mark (0.2 eV and 25%, with differences under 50% off and 85% right in sign). RPBE met it. Trends between faces are barely tested. No measured case had a halogen, a precursor or a large ligand, or was on Mo or a silicide.", "A random 162 steps were searched again on PET-MAD alone, about three times as hard and from another seed. In rev-vdW-DF2 its top was over 0.1 eV lower (about 14% of a typical barrier) in 24, and that much higher in 11. Only 10 of the lower ones were converged saddles that lead to the products, and those were at most 0.5 eV lower.", "As a test of the program alone, VASP made r²SCAN+rVV10 single points on the same structures for 1099 steps of smaller fragments without spin. Its barriers differed from our DFT code's by a mean 0.004 eV (0.6% of their mean size), and by at most 0.03."], "outcome": "On the lowest proposed path DFT couldn't converge this step's saddle, so the barrier is only an estimate, which may be too high or too low. The top is no stationary point: DFT relaxed it with its reacting coordinates held where PET-MAD's path was highest, and with springs on any other bond within the adsorbate that was about to part. ", "reaction_energy_eV": {"rev-vdW-DF2": -0.42, "r²SCAN+rVV10": -0.4, "optB88-vdW": -0.42, "RPBE": -0.39, "range": "0.03 eV, 7% of their mean size (0.02 eV without RPBE)", "signs": "agree"}, "in_rev-vdW-DF2": {"apart": {"SiHI2*": "I to 1 Mo (×2); Si to 4 Mo; H to 1 Mo", "H*": "H to 2 Mo", "SiI2*": "I to 1 Mo (×2); Si to 3 Mo"}, "at_the_top": {"bonds_to_the_slab_Å": {"I1–Mo(s)": [2.91], "Si2–Mo(s)": [2.35, 2.69, 3.13, 3.19], "H3–Mo(s)": [2.05], "I4–Mo(s)": [2.91]}, "own_bonds_Å": {"I1–Si2": 2.65, "Si2–H3": 1.58, "Si2–I4": 2.66}, "bader_charge_e": -0.59, "bader_charges_e": {"I1": -0.41, "Si2": 0.86, "H3": -0.62, "I4": -0.41}, "work_function_eV": {"clean": 4.27, "with_it": 4.26}, "d_band_centre_of_the_bonded_atoms_when_clean_eV": -0.12, "largest_move_of_a_slab_atom_Å": 0.2, "wavenumbers_cm-1": "16 31 33 65 72 98 204 224 354 472 880 1651", "structure_Å": "I1 0.00 0.00 2.91; Si2 2.17 -0.64 1.52; H3 3.15 0.50 2.01; I4 3.11 -2.70 2.90; Mo(s) -0.62 -0.50 0.11; Mo(s) 1.89 -1.03 -0.78; Mo(s) 2.77 -3.43 0.11; Mo(s) 3.70 1.07 0.12"}}, "notes": ["Past the top further bonds part, to give H* + 2 I* + Si*, so the path doesn't end at the equation's products, and any backward rate follows only from detailed balance."], "run_times": ["a search for a fragment's poses with the learned potential PET-MAD (88 atoms): 686 s on 16 vCPUs (Intel Xeon).", "a search for a step's saddles with the learned potential PET-MAD (88 atoms): 1,788 s on 16 vCPUs (AMD EPYC).", "rev-vdW-DF2 search for a saddle and its ends in our DFT code, with the learned potential PET-MAD choosing the steps (88 atoms): 6,005 s on 16 vCPUs (AMD EPYC).", "rev-vdW-DF2 relaxation of a slab in our DFT code (84 atoms): 71 s on 16 vCPUs (Intel Xeon).", "rev-vdW-DF2 single point on a slab in our DFT code, with a search for lower electronic states, 3 runs (84 to 88 atoms): 55 to 929 s each on 16 vCPUs (AMD EPYC, Intel Xeon).", "r²SCAN+rVV10 single point on a slab in our DFT code, with a search for lower electronic states, 2 runs (84 to 88 atoms): 183 to 323 s each on 16 vCPUs (AMD EPYC).", "optB88-vdW single point on a slab in our DFT code, with a search for lower electronic states, 2 runs (84 to 88 atoms): 81 to 195 s each on 16 vCPUs (Intel Xeon).", "RPBE single point on a slab in our DFT code, with a search for lower electronic states, 2 runs (84 to 88 atoms): 128 to 168 s each on 16 vCPUs (Intel Xeon).", "searches for saddles and their ends with a learned potential, and not DFT (88 atoms): 50 s on one shared H100.", "rev-vdW-DF2 force constants of an adsorbate by finite differences in our DFT code (88 atoms): 642 s on 16 vCPUs (AMD EPYC)."]}